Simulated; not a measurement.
{"property": "capture of carriers at a defect's level", "host": "monoclinic HfO₂", "formula": "HfO2", "space_group": "P2_1/c", "defect": "Lu on a site of Hf next to Ta on a site of Hf", "symbol": "Lu_Hf–Ta_Hf", "level": "(0/-1)", "series": ["Capture at the levels of Lu_Hf–Ta_Hf in monoclinic HfO₂", "Capture at the (0/-1) level of Lu_Hf in monoclinic HfO₂, alone and with a neighbouring defect", "Capture at the (0/-1) level of Ta_Hf in monoclinic HfO₂, alone and with a neighbouring defect"], "method": "Every value is calculated by DFT, and not measured, in our plane-wave PAW DFT code. Each is under its method's name: the screened hybrid HSE06; DD-r²SCAN, which is r²SCAN with a share of 1/ε∞ = 0.22 of unscreened exact exchange; the middle-range hybrid HISS; or plain r²SCAN, whose gap is too narrow. The cell has 144 sites, on r²SCAN's lattice, with one mean-value k-point and smooth cutoffs centred on 510 eV (HSE06 and HISS) and 540 eV (DD-r²SCAN and r²SCAN). Each charge's start came from a search of many sites, shapes and spins in r²SCAN and HSE06, on an earlier build. HSE06 relaxed those starts. To find two states that a downhill path joins, one charge's structure is then given the other charge and relaxed. Each method relaxed both states at those spins, and followed each along the line through the minima, with closed shells kept unpolarised. Lower electronic states were searched for at both minima's structures, and not at the other points. The points take a looser SCF tolerance than the default, which moved a test's energy by under 0.2 meV. Where the carrier leaves its orbital on the defect, the difference of the two curves is extended as a straight line. Levels have Kumagai and Oba's correction (Phys. Rev. B 89, 195205), and count from that method's own band edges. The ions beyond the cell are added, as a second vibration that a point charge displaces, to the relaxation energies, Huang–Rhys factors, light, barriers and cross-sections. Cross-sections follow Alkauskas, Yan and Van de Walle (Phys. Rev. B 90, 075202), on each method's anharmonic curves. All take HSE06's electron–phonon coupling with the bands within 26 meV of the edge, uncorrected for the cell's charge, and a point charge's Sommerfeld factor at HSE06's harmonic mean mass. That analysis is by our own code. There is no spin–orbit coupling, dispersion term, vibrational entropy or narrowing of the gap by vibrations.", "lab_check": {"result": "This kind missed most of the marks that were set before it was compared with measurements. Only its levels passed. The figures are HSE06's, mostly for Si, Ge and GaN, and no gate oxide or silicon nitride was checked.", "levels": "Passed in HSE06 and DD-r²SCAN, and missed in the other two. 55 of 57 were found, and missed by 0.13 eV on average (10% of the gap), and by up to 0.67. DD-r²SCAN's missed by 0.13, HISS's by 0.18 and r²SCAN's by 0.28. Differences within a host missed by 0.14 eV, which is 90% of their mean size, though those over 0.2 eV had the right sign in 93% of pairs. The only three in oxides (Ga₂O₃ and ZnO) were all about 0.4 eV too shallow (34 to 71% of their depth). HSE06's gaps of GaN and AlN are 8% too narrow, and the other hybrids' 5 to 16% too wide. Oxides' gaps may be further off.", "relaxation_energies": "Missed. 20 were too large by 0.17 eV on average (53% of the measured mean), as an offset and not a factor, and the other hybrids' were larger still. In GaN about 0.07 eV of that comes from how the measured ones are defined. Changes within a host were good to 28%, and those over 0.1 eV had the right sign in 96% of pairs. Ten phonon energies were 37% too low, largely as they leave out the ions beyond the cell.", "light": "Missed. All 16 energies were too low, by 0.45 eV on average (17%; DD-r²SCAN's missed by 12% and HISS's by 11%) and by up to 1.3 in ZnO, though changes over 0.2 eV within a host all had the right sign. Ten widths in GaN were within 11% on average, but their order was unreliable.", "cross_sections": "Missed badly. 30 of 44 got a value. The 16 that release under three times their relaxation energy were off by a median factor of 10, and by up to 10⁵. The other 14 were off by a median factor of about 6,000, and by up to 10¹⁰ or more, nearly all too low, as were all 7 at attractive centres.", "barriers": "Missed. The cross-sections' own had a value for only 11, which missed by 0.02 eV on average, or as much as their size. Of the 16 classical barriers on the curves, 8 were under 0.1 eV, and the rest were 0.12 to 2.3 eV. So a high barrier or a small cross-section here doesn't show that the real capture is slow."}, "known_error": "A random sample, of 69 levels of 25 defects, was repeated in HSE06 in a cell about twice as large, at one k-point. In gaps over 2 eV the levels moved by 0.3% of the gap on average, the relaxation energies by 1.5% of their mean and the barriers by 5% of theirs. In narrower gaps those were 1.3%, 7% and 27%, the last mostly in a few cases. Cross-sections typically moved under twofold, but at worst by over 10⁵ (in Ge). By the later, fuller set of those repeats, about one in nine distances between the minima, and one in seven Huang–Rhys factors, moved by 10% or more. Searching 26 crossings in all coordinates changed their barriers by about 20% of their mean, and lowered 5 by over 0.1 eV. In a small cell, VASP's HSE06 repeated 172 sums of the two relaxation energies to 0.3% of their mean in the wider gaps, and to 0.5% in the narrower. In one more it ended in another electronic state, and was 55% higher. A barrier that rests on an extended curve is rough. Searching 61 defects again, with three times the random moves, found a lower state at 7 of their 183 stable charges (4%).", "definitions": "Q is the mass-weighted distance along the straight line from the higher charge's minimum (x = 0) to the lower's (x = 1). A charge's relaxation energy is its energy at the other's structure above its own minimum. Its phonon energy is from the cell's curvature along Q about that minimum, and its Huang–Rhys factor counts the phonons in its relaxation. A barrier on the curves is the least classical energy at which the two states meet, with the carrier at its band's edge. Tunnelling or a crossing off the line can make a real activation energy far lower, and a repulsive centre's field adds to it. Marcus's is (released − λ)²/4λ, for the mean relaxation energy λ, where the two are within twofold. A capture is inverted if it releases more than the final charge's relaxation energy. Light's energies are vertical ones, between the level and that band's edge. They're given where they lie in the gap and both charges keep the carrier on the defect, and don't show that it glows. A width is at half height, for a Gaussian. It takes one vibration along the line for all those in the cell, and so is narrower than they would give wherever soft and stiff ones both take part. A cross-section is for direct capture by many phonons alone, into one final structure, and is the coefficient over √(3kT/m), with the density-of-states mass. It leaves out capture through excited or hydrogen-like states, other vibrations, Auger capture and light, so a real one can be far larger. The carrier is taken to be in its band, though many oxides trap holes by themselves. A host's atom between the sites, with an empty site beside it, has sometimes just swung aside by about 1 Å, with its bonds whole. A small v is a vacancy.", "notes_with_values_in_HSE06_unless_they_name_another_method": ["In this host HSE06 traps a hole with no defect, about 0.11 eV from its band's edge. So a defect binds one only by as much as its level is deeper than that."], "band_gap_eV": {"HSE06": 5.72, "DD-r²SCAN": 6.58, "HISS": 6.58, "r²SCAN": 4.59}, "level_above_valence_band_eV": {"HSE06": 4.8, "DD-r²SCAN": 5.19, "HISS": 5.32, "r²SCAN": 4.07}, "distance_between_the_minima_u½Å": {"HSE06": 1.46, "DD-r²SCAN": 1.45, "HISS": 1.4, "r²SCAN": 1.44}, "longest_move_of_an_atom_Å": {"HSE06": 0.12, "DD-r²SCAN": 0.12, "HISS": 0.11, "r²SCAN": 0.11}, "part_of_each_relaxation_energy_from_ions_beyond_the_cell_eV": 0.28, "states": [{"charge": 0, "net_spin_μB": 0, "structure_in_HSE06": "One Lu lies on a 7-fold site of Hf, with 7 O at 2.13 to 2.32 Å. One Ta lies on a 7-fold site of Hf, with 7 O at 1.93 to 2.22 Å. Those two atoms are 3.31 Å apart.", "relaxation_energy_eV": {"HSE06": 0.9, "DD-r²SCAN": 0.94, "HISS": 0.98, "r²SCAN": 0.81}, "phonon_energy_meV": {"HSE06": 50, "DD-r²SCAN": 52, "HISS": 56, "r²SCAN": 47}, "Huang_Rhys_factor": {"HSE06": 16.0, "DD-r²SCAN": 16.0, "HISS": 16.0, "r²SCAN": 15.0}}, {"charge": -1, "net_spin_μB": 1, "structure_in_HSE06": "One Lu lies on a 7-fold site of Hf, with 7 O at 2.14 to 2.34 Å. One Ta lies on a 7-fold site of Hf, with 7 O at 2.01 to 2.23 Å. Those two atoms are 3.30 Å apart.", "relaxation_is_a_rough_one_from_an_extended_curve_in": "r²SCAN", "relaxation_energy_eV": {"HSE06": 0.85, "DD-r²SCAN": 0.91, "HISS": 0.95, "r²SCAN": 0.72}, "phonon_energy_meV": {"HSE06": 48, "DD-r²SCAN": 50, "HISS": 53, "r²SCAN": 44}, "Huang_Rhys_factor": {"HSE06": 15.0, "DD-r²SCAN": 16.0, "HISS": 16.0, "r²SCAN": 13.0}}], "electron_capture": {"reaction": "Lu_Hf–Ta_Hf(0) + e⁻ → Lu_Hf–Ta_Hf(-1)", "centre": "neutral", "energy_released_eV": {"HSE06": 0.92, "DD-r²SCAN": 1.39, "HISS": 1.26, "r²SCAN": 0.52}, "barrier_rests_on_an_extended_curve_in": "HSE06, DD-r²SCAN and r²SCAN", "barrier_on_the_curves_eV": {"HSE06": 0.0, "DD-r²SCAN": 0.07, "HISS": 0.03, "r²SCAN": 0.02}, "Marcus's_barrier_eV": {"HSE06": 0.0, "DD-r²SCAN": 0.06, "HISS": 0.02, "r²SCAN": 0.02}, "emitted_light_eV": {"HSE06": 0.07, "DD-r²SCAN": 0.48, "HISS": 0.3}, "absorbed_light_that_frees_the_carrier_eV": {"HSE06": 1.82, "DD-r²SCAN": 2.33, "HISS": 2.24, "r²SCAN": 1.32}, "direct_multiphonon_cross_section_at_300_K_cm²": {"HSE06": 2.7e-14, "DD-r²SCAN": 6.5e-15, "HISS": 1.4e-14, "r²SCAN": 1.6e-14}, "its_range_among_the_hybrids_in_decades": 0.6, "in_HSE06": {"coupling_eV_per_u½Å": 0.067, "coupling_taken_at": "Lu_Hf–Ta_Hf(-1)", "Sommerfeld_factor_at_300_K": 1.0, "coefficient_at_300_K_cm³_per_s": 2.5e-07, "cross_section_cm²": {"150 K": 4e-14, "450 K": 2e-14}, "its_activation_energy_near_300_K_eV": -0.02}}, "hole_capture": {"reaction": "Lu_Hf–Ta_Hf(-1) + h⁺ → Lu_Hf–Ta_Hf(0)", "centre": "attractive", "energy_released_eV": {"HSE06": 4.8, "DD-r²SCAN": 5.19, "HISS": 5.32, "r²SCAN": 4.07}, "barrier_on_the_curves_eV": {"HSE06": "over 2.5", "DD-r²SCAN": "over 2.5", "HISS": "over 2.5", "r²SCAN": "over 2.5"}, "Marcus's_barrier_eV": {"HSE06": "over 2.5", "DD-r²SCAN": "over 2.5", "HISS": "over 2.5", "r²SCAN": "over 2.5"}, "emitted_light_eV": {"HSE06": 3.9, "DD-r²SCAN": 4.25, "HISS": 4.34, "r²SCAN": 3.26}, "its_width_at_0_K_eV": {"HSE06": 0.54, "DD-r²SCAN": 0.56, "HISS": 0.58, "r²SCAN": 0.52}, "absorbed_light_that_frees_the_carrier_eV": {"HSE06": 5.65, "DD-r²SCAN": 6.1, "HISS": 6.27}, "doubts_on_the_cross_section": "In HSE06 the capture releases over three times its relaxation energy, where one vibration gives far too little, and other routes usually take over. An attractive centre often captures much faster through its hydrogen-like states.", "direct_multiphonon_cross_section_at_300_K_cm²": {"HSE06": "under 1e-24", "DD-r²SCAN": "under 1e-24", "HISS": "under 1e-24", "r²SCAN": "under 1e-24"}, "in_HSE06": {"coupling_eV_per_u½Å": 0.012, "coupling_taken_at": "Lu_Hf–Ta_Hf(0)", "Sommerfeld_factor_at_300_K": 15.0}}, "agreement_between_methods": {"the_level_lies": {"in the gap's upper half": "HSE06, DD-r²SCAN, HISS and r²SCAN"}, "the_lower_barrier_on_the_curves_is": {"the electron's": "HSE06, DD-r²SCAN, HISS and r²SCAN"}, "the_electron's_capture_is": {"inverted": "HSE06, DD-r²SCAN and HISS", "not inverted": "r²SCAN"}, "the_hole's_capture_is": {"inverted": "HSE06, DD-r²SCAN, HISS and r²SCAN"}, "range_of_λ_among_the_hybrids_as_percent_of_its_mean": 10}, "atoms_in_HSE06": {"orbital_that_takes_the_carrier": "By Löwdin's projections at x = 0.5 and one k-point, which can make like atoms differ, it has 68% on Ta1 (mostly d), and 2% on the half of the atoms that is furthest from the defect.", "bonds_and_near_distances_that_change_most_Å_from_0_to_-1": ["O1–Ta1 1.927 → 2.022", "Hf1–O1 2.096 → 2.006", "Hf2–O4 2.308 → 2.225", "O2–Ta1 1.947 → 2.025", "O5–Ta1 2.121 → 2.198", "O4–Ta1 2.083 → 2.158"], "columns": "atom | place at x = 0, in Å from the defect's middle | move to x = 1, in Å | moments at x = 0 and 1, in μB | Bader charges likewise", "nearest_atoms": ["Lu1 | -1.22 0.21 -1.10 | 0.01 0.01 0.02 | 0.00 0.01 | 2.24 2.24", "Ta1 | 1.22 -0.21 1.10 | 0.03 0.00 -0.03 | 0.00 0.69 | 3.10 2.68", "O1 | -0.36 0.88 0.92 | -0.06 0.04 -0.01 | 0.00 0.03 | -1.31 -1.34", "O2 | 0.09 -1.64 1.78 | -0.02 -0.03 0.04 | 0.00 0.03 | -1.32 -1.34", "O3 | 0.62 -0.84 -0.70 | 0.03 0.02 -0.04 | 0.00 0.01 | -1.33 -1.34", "O4 | 1.88 1.23 2.45 | -0.02 0.05 0.06 | 0.00 0.02 | -1.38 -1.40", "O5 | 2.82 -1.27 0.18 | 0.08 -0.04 -0.08 | 0.00 0.03 | -1.39 -1.40", "O6 | -0.03 1.83 -1.82 | 0.00 0.00 -0.01 | 0.00 0.00 | -1.36 -1.36", "O7 | 2.33 -1.20 2.69 | 0.02 -0.02 0.01 | 0.00 0.02 | -1.39 -1.40", "O8 | -1.92 -1.29 -2.56 | 0.00 0.00 0.00 | 0.00 0.00 | -1.41 -1.41", "O9 | 2.30 1.33 -0.09 | 0.02 0.03 -0.02 | 0.00 0.02 | -1.40 -1.40", "O10 | -2.80 1.40 -0.03 | -0.04 0.00 -0.01 | 0.00 0.00 | -1.42 -1.42", "O11 | -2.35 -1.36 0.14 | -0.01 0.00 0.00 | 0.00 0.00 | -1.40 -1.41", "O12 | -2.40 1.32 -2.77 | 0.00 0.00 0.00 | 0.00 0.00 | -1.41 -1.41", "Hf1 | -1.66 2.40 1.54 | 0.02 -0.02 -0.01 | 0.00 0.02 | 2.77 2.75", "Hf2 | 0.80 2.84 3.70 | 0.01 -0.01 0.00 | 0.00 0.01 | 2.77 2.77"]}, "curves_in_HSE06": {"columns": "x | Q in u½Å | the cell's energy in eV above its own minimum, of Lu_Hf–Ta_Hf(0) | of Lu_Hf–Ta_Hf(-1). Brackets mark a point that the curve leaves out, as one charge's electrons are changing their state there or before it, and a dash one that wasn't obtained.", "points": ["-1.93 | -2.81 | 2.614 | –", "-1.44 | -2.09 | 1.411 | –", "-0.96 | -1.39 | 0.609 | –", "-0.47 | -0.69 | 0.145 | (1.129)", "0.00 | 0.00 | 0.000 | 0.564", "0.25 | 0.36 | 0.039 | 0.321", "0.50 | 0.73 | 0.156 | 0.144", "0.75 | 1.09 | 0.347 | 0.036", "1.00 | 1.46 | 0.612 | 0.000", "1.49 | 2.17 | 1.343 | 0.141", "2.02 | 2.94 | 2.417 | 0.600", "2.55 | 3.71 | 3.824 | 1.401", "3.11 | 4.53 | 5.632 | 2.603"]}, "host_crystal": {"primitive_cell_Å": ["5.1136 0.0000 -0.0068", "0.0000 5.1816 0.0000", "-0.8647 0.0000 5.2237"], "supercell_matrix": [[-1, 2, -1], [1, 2, 1], [2, -1, -1]], "nearest_image_Å": 12.4, "means_over_directions_in_r²SCAN": {"optical_permittivity": 4.55, "static_permittivity": 17.6, "mean_longitudinal_optical_phonon_meV": 83}, "masses_of_one_band_and_valley_in_HSE06": {"electron": {"density_of_states": 1.6, "harmonic_mean": 1.3}, "hole": {"density_of_states": 3.1, "harmonic_mean": 2.7}}}, "run_times": ["HSE06 relaxation and search for lower electronic states in our DFT code, 3 runs (144 atoms): 29 to 52 s each on one H100.", "HSE06 in our DFT code: both charges' relaxations, the points of both curves, and the searches for lower electronic states (144 atoms): 275 s on one H100.", "HSE06 relaxation of the perfect supercell, and band edges in the primitive cell, in our DFT code (144 atoms): 19 s on one H200.", "HSE06 electron–phonon couplings with the band edges in our DFT code (144 atoms): 188 s on one H100.", "DD-r²SCAN in our DFT code: both charges' relaxations, the points of both curves, and the searches for lower electronic states (144 atoms): 374 s on one H100.", "DD-r²SCAN relaxation of the perfect supercell, and band edges in the primitive cell, in our DFT code (144 atoms): 17 s on one H200.", "HISS in our DFT code: both charges' relaxations, the points of both curves, and the searches for lower electronic states (144 atoms): 415 s on one H100.", "HISS relaxation of the perfect supercell, and band edges in the primitive cell, in our DFT code (144 atoms): 49 s on one H200.", "r²SCAN in our DFT code: both charges' relaxations, the points of both curves, and the searches for lower electronic states (144 atoms): 1,223 s on 32 vCPUs (AMD EPYC 9755).", "r²SCAN relaxation of the perfect supercell, and band edges in the primitive cell, in our DFT code (144 atoms): 20 s on 32 vCPUs (AMD EPYC)."]}